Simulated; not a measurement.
{"formula": "FrTaF6", "space_group": "R-3", "property": "spin–orbit splittings at the band edges", "method": {"name": "r²SCAN with spin–orbit coupling", "program": "dft", "known_error": "In our tests on 11 semiconductors with no atom heavier than tellurium, r²SCAN's split-off energies were typically 5% under the measured ones (in Carrier and Wei, arXiv:cond-mat/0403409), while its gaps are usually too narrow, and its spin splittings have had only one test against measurement (Sakano et al., arXiv:1205.3005)."}, "notes": ["The bands, and so the gap, were made self-consistent with spin–orbit coupling, with no atom moved.", "The crystal has an inversion, which with time reversal keeps every level twofold, so no band's spins are split.", "Coordinates of k are in the reciprocal axes of the conventional cell.", "The remaining notes are on the crystal's structure and ground state.", "Nearly all the compounds of Fr from which the hull is built are copies of like elements' compounds, so a missing competing phase is likelier than usual.", "The gap of a halide in r²SCAN is typically 25 to 35% too narrow, by our tests.", "With spin–orbit coupling a gap in r²SCAN is usually too narrow, so it needn't be nearer the real one than the gap without."], "values": {"r²SCAN_gap_without_the_coupling_eV": 7.15, "r²SCAN_gap_with_the_coupling_eV": 6.65, "valence_top_at": "near k = (0, 0, 0.38)", "conduction_bottom_at": "zone-boundary point k = (0.5, 0.5, 0)", "valence_spin_splitting_meV": 0, "valence_spin_splitting_coefficient_α_eV_Å": 0, "conduction_split_off_energy_eV": 0.48, "conduction_spin_splitting_meV": 0, "conduction_spin_splitting_coefficient_α_eV_Å": 0}, "structure": {"cell": {"a": 7.99, "c": 8.283}, "sites": [["Fr", "3a", 0, 0, 0], ["Ta", "3b", 0, 0, 0.5], ["F", "18f", 0.0471, 0.2127, 0.635]], "relaxed_in": "r²SCAN", "starting_structure": "a guess, made by putting other elements into another crystal's structure, with its cell estimated from like compounds, by learned potentials and a fit to DFT's volumes"}, "ground_state": {"method": "r²SCAN", "program": "dft", "energy_above_hull_meV_per_atom": 0, "magnetic_order": "none"}, "notes_on_the_results": {"notes": ["Without the coupling, the conduction edge at the zone-boundary point k = (0.5, 0.5, 0) has three levels within 109 meV. With it, the second pair of levels there lies 68 meV higher than the first, and the third 521 meV higher. That fits one threefold level which the crystal field has split, with a split-off energy of 481 meV, though the levels' orbitals weren't examined.", "Without the coupling, the valence edge isn't a threefold level that lies clear of the other bands, so it gets no split-off energy."]}, "run_times": {"this_property": ["r²SCAN+SOC single point with band energies (8 atoms, 81 k-points, with a search for the band edges over many further k-points): 1.7 min on 16 vCPUs (Intel Xeon)."]}}